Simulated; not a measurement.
{"formula": "CaAl12Si4O27", "space_group": "P-3", "property": "band gap under pressure", "method": {"name": "r²SCAN, from cells of slightly less and more volume with the shape and atoms relaxed, at 0 K", "program": "dft", "known_error": "In our tests of r²SCAN on nine mostly stiff crystals without moments, the gap's dE/d ln V was on average 1.0 eV from the measured one and its dE/dP 7 meV per GPa, though a soft crystal's error per GPa can be many times that."}, "notes": ["The remaining notes are on the crystal's structure and ground state.", "The measured crystal that matches it was made under high pressure, and may be only metastable at normal pressure.", "The gap in r²SCAN is typically 20 to 30% too narrow, by our tests."], "values": {"gap_slope_with_pressure_meV_per_GPa": 46.2, "gap_slope_with_log_volume_eV": -10.4, "least_direct_gap_slope_with_log_volume_eV": -11.6, "hydrostatic_bulk_modulus_GPa": 225}, "structure": {"cell": {"a": 7.232, "c": 8.61}, "sites": [["Ca", "1a", 0, 0, 0], ["Al", "6g", 0.0501, 0.2568, 0.3535], ["Al", "6g", 0.0859, 0.4532, 0.8652], ["Si", "2d", "1/3", "2/3", 0.1413], ["Si", "2d", "1/3", "2/3", 0.5535], ["O", "1b", 0, 0, 0.5], ["O", "2d", "1/3", "2/3", 0.7507], ["O", "6g", 0.045, 0.2252, 0.7587], ["O", "6g", 0.1039, 0.4918, 0.2383], ["O", "6g", 0.1551, 0.6984, 0.0008], ["O", "6g", 0.1648, 0.744, 0.5079]], "relaxed_in": "r²SCAN", "starting_structure": "a measured one from the Crystallography Open Database"}, "ground_state": {"method": "r²SCAN", "program": "dft", "energy_above_hull_meV_per_atom": 27, "band_gap_eV": 6.45, "magnetic_order": "none"}, "notes_on_the_results": {"notes": ["With 2% less and more volume (steps of 0.02 in ln V), and the shape and atoms relaxed, the pressure changes by +4.67 and −4.31 GPa, which is a bulk modulus of 225 GPa. Each 1% of volume changes a by 0.33% and c by 0.35%.", "The r²SCAN gap changes by +207 meV when squeezed and by −209 meV when stretched, so dE/d ln V is −10.39 eV and dE/dP is 46.2 meV per GPa.", "The least direct gap changes by +221 meV when squeezed and by −241 meV when stretched, so its dE/d ln V is −11.55 eV and its dE/dP is 51.4 meV per GPa."]}, "run_times": {"this_property": ["r²SCAN relaxation in a fixed cell, 5 runs (44 atoms, 5×5×5 k-mesh): from 10 s (1 step) to 29 s (5 steps) on 16 vCPUs (AMD EPYC), summing to 99 s.", "r²SCAN single point with band energies, 3 runs (44 atoms, 24 k-points, bands at 16 k-points): 6 to 13 s each on 16 vCPUs (AMD EPYC), summing to 27 s.", "Together these used 34 vCPU-minutes."]}}